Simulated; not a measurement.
{"formula": "Y6Rh2In", "space_group": "Immm", "property": "relaxed structure and formation energy", "method": {"name": "r²SCAN", "program": "dft", "known_error": "On alloys and other crystals with few anions or none in our tests, it missed measured formation enthalpies by 0.05 eV per atom and volumes by 1.5% on average. Its competing phases and elements may have used any of our builds. Put on one zero, their energies agreed within 0.13 meV per atom in nine of ten, but about one magnetic run in fifty ended in another state."}, "notes": ["A learned potential took the relaxation's first steps, and DFT finished it. No distortion of lower symmetry was looked for, except any that an order of spins or orbitals brings, so the crystal may be unstable against one.", "The hull is built from a list of measured and predicted phases of these elements, in the same method. Most of those were relaxed by a learned potential and then loosely by DFT, which in a few left the potential's cell as it was.", "In our tests the cohesive energies of 22 transition metals missed by 0.4 eV per atom on average, and a compound carries its elements' errors in proportion.", "The states at the Fermi level are averaged over about 0.1 eV.", "A label such as Y1 counts that element's sites, in the structure's order.", "The formation energy is relative to hcp Y (ferromagnetic in r²SCAN, unlike the real metal; the moments lower that metal by about 40 meV per Y atom), fcc Rh and tetragonal In.", "Our list of phases has no other structure of this formula, so none was compared."], "values": {"formation_energy_eV_per_atom": -0.623, "energy_above_hull_meV_per_atom": 6, "cohesive_energy_eV_per_atom": 4.85, "band_gap_eV": 0.0, "states_at_fermi_level_per_eV_per_atom": 0.72, "unenhanced_sommerfeld_coefficient_mJ_per_K2_per_mol_of_atoms": 1.71, "density_g_per_cm3": 5.99, "volume_Å3_per_atom": 26.31, "magnetic_order": "none", "dimensions_of_bonding": 3, "is_polar": false, "nearest_neighbours_Å": {"Rh–Rh": 2.66, "Y–Rh": 2.73, "Y–In": 3.13}, "neighbours": {"Y1": "2 Rh at 2.76 and 3.21 Å, 2 In at 3.13 and 3.35 Å and 8 Y at 3.48 to 3.65 Å", "Y2": "3 Rh (1 at 2.73 and 2 at 3.00 Å), 1 In at 3.42 Å and 10 Y at 3.48 to 3.82 Å", "Y3": "3 Rh (2 at 2.99 and 1 at 3.09 Å), 2 In at 3.23 and 3.69 Å and 9 Y at 3.53 to 3.82 Å", "Rh1": "8 Y (2 at 2.76, 4 at 3.00 and 2 at 3.09 Å), 1 Rh at 3.22 Å and 1 In at 3.25 Å", "Rh2": "1 Rh at 2.66 Å and 8 Y (2 at 2.73, 4 at 2.99 and 2 at 3.21 Å)", "In1": "12 Y (4 at 3.35, 4 at 3.42 and 4 at 3.69 Å) [icosahedron]", "In2": "8 Y (4 at 3.13 and 4 at 3.23 Å) and 2 Rh at 3.25 Å"}, "lowest_mixture_of_other_formulas": [{"formula": "Y14Rh3In3", "space_group": "P4_2/nmc", "share_of_atoms": 0.612, "formation_energy_eV_per_atom": -0.561, "structure_is_from": "the Materials Project"}, {"formula": "Y5Rh3", "space_group": "P4/ncc", "share_of_atoms": 0.219, "formation_energy_eV_per_atom": -0.737, "structure_is_by_analogy": true}, {"formula": "Y21Rh10In4", "space_group": "I4/mcm", "share_of_atoms": 0.169, "formation_energy_eV_per_atom": -0.734, "structure_is_by_analogy": true}], "energy_above_that_mixture_meV_per_atom": 6}, "structure": {"cell": {"a": 9.441, "b": 9.728, "c": 10.311}, "sites": [["Y", "8l", 0, 0.2983, 0.2368], ["Y", "8m", 0.1905, 0, 0.1719], ["Y", "8n", 0.2871, 0.3185, 0], ["Rh", "4g", 0, 0.1657, 0], ["Rh", "4i", 0, 0, 0.3709], ["In", "2b", 0, 0.5, 0.5], ["In", "2d", 0.5, 0, 0.5]], "relaxed_in": "r²SCAN", "before_relaxation": {"source": "a calculated one from the Alexandria database", "space_group": "Immm", "cell": {"a": 9.444, "b": 9.68, "c": 10.407}, "sites": [["Y", "8l", 0, 0.2984, 0.2381], ["Y", "8m", 0.1929, 0, 0.1718], ["Y", "8n", 0.2872, 0.3179, 0], ["Rh", "4g", 0, 0.1659, 0], ["Rh", "4i", 0, 0, 0.3692], ["In", "2b", 0, 0.5, 0.5], ["In", "2d", 0.5, 0, 0.5]]}}, "notes_on_the_results": {"notes": ["The relaxed crystal is itself among the listed phases, one from Alexandria.", "No lower state came from starting with parallel or opposed spins."]}, "run_times": {"relaxation_and_ground_state": ["The learned potential PET-MAD, first guess at the structure, which DFT may not use (18 atoms): 16 s on 4 vCPUs (AMD EPYC).", "r²SCAN single point, 2 runs (18 atoms): 24 s (96 k-points, light settings) and 79 s (3×3×3 k-mesh, spin-polarised) on 4 vCPUs (AMD EPYC).", "r²SCAN single point, 10 runs (18 atoms): from 14 s to 51 s (both of those: 96 k-points, spin-polarised, light settings) on 16 vCPUs (AMD EPYC), summing to 4.2 min.", "r²SCAN relaxation (18 atoms, 96 k-points, 5 steps): 21 s on 16 vCPUs (AMD EPYC).", "r²SCAN single point with band energies (18 atoms, 96 k-points, bands at 107 k-points): 24 s on 16 vCPUs (AMD EPYC).", "Together these used 86 vCPU-minutes."]}}